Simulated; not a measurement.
{"series": "Exchange of SiH3 in SiH3(SiH3) with a co-reactant, in the gas", "what_changes": "the co-reactant", "about": "These values are gathered from the members' own records, and the series may have further members that aren't given here. A pair of members is compared in the methods that have both. The methods disagree on it if two put it in opposite orders, each by more than any stated margin, and it's otherwise too close to tell if one is within that margin. Signs are counted likewise. A percentage is null where the mean size is within the margin. Agreement between methods doesn't show that they're right.", "quantities": [{"quantity": "the reaction's enthalpy at 298 K, in kJ/mol", "methods_and_checks": ["Single points, in Gaussian bases, on PBE0-D3(BJ) structures, with shared vibrational and spin–orbit terms. CCSD(T) is in a triple-zeta basis, with MP2's correction to quadruple zeta. A member may never have been made. The check that follows covers only the members that are marked as within it. On 30 measured exchange enthalpies (nearly all the mean, per ligand, of replacing all of a centre's halides, methyls or hydrides with HF or water), ωB97M-V is off by a mean of 5 kJ/mol (11%), and passes the marks that were set beforehand."], "members": [{"member": "HF, which leaves F on the centre and gives H–SiH3", "ωB97M-V": -128.3, "PBE0-D3(BJ)": -104.7, "r²SCAN-D4": -120.8, "ωB97M(2)": -129.0, "CCSD(T)": -126.5}, {"member": "NH3, which leaves NH2 on the centre and gives H–SiH3", "ωB97M-V": -48.3, "PBE0-D3(BJ)": -30.1, "r²SCAN-D4": -38.1, "ωB97M(2)": -48.7, "CCSD(T)": -45.3}, {"member": "H2O, which leaves OH on the centre and gives H–SiH3", "ωB97M-V": -86.4, "PBE0-D3(BJ)": -65.4, "r²SCAN-D4": -78.2, "ωB97M(2)": -87.3, "CCSD(T)": -84.4}], "agreement": {"margin": 4.0, "all methods": {"on_each_member's_sign": {"agree": 3, "disagree": 0}, "on_each_pair's_order": {"agree": 3, "disagree": 0}}, "PBE0-D3(BJ) against ωB97M-V": {"on_each_member's_sign": {"agree": 3, "disagree": 0}, "on_each_pair's_order": {"agree": 3, "disagree": 0}, "mean_difference": 20.9, "mean_absolute_difference_as_percent_of_the_mean_size": 23.9, "mean_absolute_difference_in_changes_between_members_as_percent_of_their_mean_size": 6.8}, "r²SCAN-D4 against ωB97M-V": {"on_each_member's_sign": {"agree": 3, "disagree": 0}, "on_each_pair's_order": {"agree": 3, "disagree": 0}, "mean_difference": 8.63, "mean_absolute_difference_as_percent_of_the_mean_size": 9.8, "mean_absolute_difference_in_changes_between_members_as_percent_of_their_mean_size": 3.4}, "ωB97M(2) against ωB97M-V": {"on_each_member's_sign": {"agree": 3, "disagree": 0}, "on_each_pair's_order": {"agree": 3, "disagree": 0}, "mean_difference": -0.667, "mean_absolute_difference_as_percent_of_the_mean_size": 0.8, "mean_absolute_difference_in_changes_between_members_as_percent_of_their_mean_size": 0.6}, "CCSD(T) against ωB97M-V": {"on_each_member's_sign": {"agree": 3, "disagree": 0}, "on_each_pair's_order": {"agree": 3, "disagree": 0}, "mean_difference": 2.27, "mean_absolute_difference_as_percent_of_the_mean_size": 2.6, "mean_absolute_difference_in_changes_between_members_as_percent_of_their_mean_size": 1.5}}}, {"quantity": "the saddle point's enthalpy over the separate reactants at 298 K, in kJ/mol", "methods_and_checks": ["Single points, in Gaussian bases, on PBE0-D3(BJ) structures, with shared vibrational and spin–orbit terms. CCSD(T) is in a triple-zeta basis, with MP2's correction to quadruple zeta. A member may never have been made. The check that follows covers only the members that are marked as within it. A check on 9 measured activation energies (of β-hydride elimination from alkyls of B, Al and Ga, and of the decay of SiH4, Si2H6 and GeH4) missed its marks, as only 5 gave a saddle in PBE0. With ωB97M-V added for such saddles, 9 of the same cases give one, and ωB97M-V is off by a mean of 10 kJ/mol (6.3%), and most on Si2H6, whose saddle lies under its products. Its changes between like molecules are 83% off, and too few are clear for a verdict. Any complex of the two reactants isn't calculated here. Where a Lewis acid meets a base such as NH3 or H2O, the barrier from their complex can be higher by 100 kJ/mol or more."], "members": [{"member": "HF, which leaves F on the centre and gives H–SiH3", "ωB97M-V": 140.1, "PBE0-D3(BJ)": 135.6, "r²SCAN-D4": 123.5, "ωB97M(2)": 148.8, "CCSD(T)": 156.0}, {"member": "NH3, which leaves NH2 on the centre and gives H–SiH3", "ωB97M-V": 156.2, "PBE0-D3(BJ)": 147.2, "r²SCAN-D4": 150.4, "ωB97M(2)": 163.5, "CCSD(T)": 167.0}, {"member": "H2O, which leaves OH on the centre and gives H–SiH3", "ωB97M-V": 158.7, "PBE0-D3(BJ)": 153.0, "r²SCAN-D4": 149.3, "ωB97M(2)": 168.2, "CCSD(T)": 172.0}], "agreement": {"margin": 4.0, "all methods": {"on_each_member's_sign": {"agree": 3, "disagree": 0}, "on_each_pair's_order": {"agree": 2, "disagree": 0, "too_close_to_tell": 1}}, "PBE0-D3(BJ) against ωB97M-V": {"on_each_member's_sign": {"agree": 3, "disagree": 0}, "on_each_pair's_order": {"agree": 2, "disagree": 0, "too_close_to_tell": 1}, "mean_difference": -6.4, "mean_absolute_difference_as_percent_of_the_mean_size": 4.2, "mean_absolute_difference_in_changes_between_members_as_percent_of_their_mean_size": 24.2}, "r²SCAN-D4 against ωB97M-V": {"on_each_member's_sign": {"agree": 3, "disagree": 0}, "on_each_pair's_order": {"agree": 2, "disagree": 0, "too_close_to_tell": 1}, "mean_difference": -10.6, "mean_absolute_difference_as_percent_of_the_mean_size": 7.0, "mean_absolute_difference_in_changes_between_members_as_percent_of_their_mean_size": 58.1}, "ωB97M(2) against ωB97M-V": {"on_each_member's_sign": {"agree": 3, "disagree": 0}, "on_each_pair's_order": {"agree": 2, "disagree": 0, "too_close_to_tell": 1}, "mean_difference": 8.5, "mean_absolute_difference_as_percent_of_the_mean_size": 5.6, "mean_absolute_difference_in_changes_between_members_as_percent_of_their_mean_size": 11.8}, "CCSD(T) against ωB97M-V": {"on_each_member's_sign": {"agree": 3, "disagree": 0}, "on_each_pair's_order": {"agree": 2, "disagree": 0, "too_close_to_tell": 1}, "mean_difference": 13.3, "mean_absolute_difference_as_percent_of_the_mean_size": 8.8, "mean_absolute_difference_in_changes_between_members_as_percent_of_their_mean_size": 27.4}}}]}